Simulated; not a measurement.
{"formula": "NaLiTi3O7", "space_group": "Fmmm", "property": "effective masses", "method": {"name": "r²SCAN without spin–orbit coupling or phonons, as the bare bands' conductivity masses, averaged over each edge's carriers at 300 K", "program": "The DFT code and BoltzTraP2 26.3.1", "known_error": "In our tests against HSE06 with spin–orbit coupling, r²SCAN's mean masses were 8% off for the electrons of 12 semiconductors and 13% off for the holes of nine, which were mostly too light."}, "notes": ["A carrier's mass is the harmonic mean over directions.", "The distance to the next band is the least at one k-point, among the states within 0.1 eV of the edge.", "Coordinates of k are in the reciprocal axes of the conventional cell.", "The remaining notes are on the crystal's structure and ground state.", "In a wide-gap oxide of Ti, V, Nb, Ta, Mo or W, the gap in r²SCAN is typically 0 to 15% below the measured edge of absorption, by our tests."], "values": {"electron_mass_mₑ": 1.9, "electron_masses_by_direction_mₑ": {"along a": 1.1, "along b": 1.8, "along c": 13}, "electron_density_of_states_mass_mₑ": 2.3, "effective_density_of_conduction_states_at_300_K_per_cm3": 8.8e+19, "conduction_bottom_at": "Γ", "distance_to_the_next_conduction_band_eV": 0.27, "hole_mass_mₑ": 1.6, "hole_masses_by_direction_mₑ": {"along a": 0.85, "along b": 1.6, "along c": 22}, "hole_density_of_states_mass_mₑ": 2.4, "effective_density_of_valence_states_at_300_K_per_cm3": 9.3e+19, "valence_top_at": "zone-boundary point k = (0, 1, 0)", "distance_to_the_next_valence_band_eV": 0.03}, "structure": {"cell": {"a": 5.714, "b": 11.212, "c": 16.467}, "sites": [["Na", "8h", 0, 0.1296, 0], ["Li", "8i", 0, 0, 0.1833], ["Ti", "8f", 0.25, 0.25, 0.25], ["Ti", "16m", 0, 0.1272, 0.3913], ["O", "8h", 0, 0.3334, 0], ["O", "16j", 0.25, 0.25, 0.1317], ["O", "16m", 0, 0.134, 0.2638], ["O", "16n", 0.2238, 0, 0.3938]], "relaxed_in": "r²SCAN", "starting_structure": "a calculated one from the Materials Project"}, "ground_state": {"method": "r²SCAN", "program": "dft", "energy_above_hull_meV_per_atom": 0, "magnetic_order": "none"}, "run_times": {"this_property": ["r²SCAN single point with band energies, 5 runs (24 atoms, 32 k-points): from 11 s (bands at 284 k-points) to 29 s (bands at 320 k-points) on 16 vCPUs, summing to 94 s.", "r²SCAN single point with band energies (24 atoms, 32 k-points, bands at 6 k-points): 9 s on 4 vCPUs (AMD EPYC).", "BoltzTraP2, band interpolation and Boltzmann transport (24 atoms, 11 bands, 552 irreducible k-points): 23 s on 4 vCPUs (Intel Xeon).", "Together these used 27 vCPU-minutes."]}}